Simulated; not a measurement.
{"formula": "Ni4Pt3", "space_group": "Immm", "property": "phonon-limited electrical resistivity", "method": {"name": "Harmonic phonons and their coupling to each spin's electrons by linear response in PBEsol, without spin–orbit coupling, and then the Boltzmann equation with the spins held in the ground state's order, whose result our own script scales to the converged plasma energies", "program": "dft", "known_error": "It leaves out magnons and disorder of the spins, and in our tests it gave 0.24 to 0.79 times the measured resistivities of seven magnets that are ordered at 300 K, and Fe's current a polarisation of 21%, against 77% measured in a film (arXiv:2412.20531)."}, "notes": ["Ni and Pt are ordered here on sites with like surroundings, over which a real sample may mix them at random. The resistivity is the ordered model's. Scattering by disorder is left out, and can far outweigh the phonons', so the disordered alloy's may be many times higher.", "The mesh of phonons stands for a supercell 13 Å wide.", "The resistivity that is given without an axis is the inverse of the conductivity's mean over directions, any mean free path is a mean too, and each plasma energy a root mean square.", "Magnons and disorder of the spins are left out. They add to the resistivity and mix the two spins' currents, the more so the nearer the ordering temperature is, which isn't calculated here. Spin–orbit coupling, which mixes the spins, is left out too, and may matter with Pt.", "A magnet's phonons are interpolated plainly, with no correction from the mesh for the Fermi surface, which can put λ a fifth or more off.", "These numbers are for spins that are held in order, which can itself make directions differ. If the real crystal orders only below 300 K, or not at all, then at 300 K its current isn't polarised, and any disordered moments may scatter more than the phonons do.", "It's in PBEsol since we don't run r²SCAN's linear response on magnets.", "The remaining notes are on the crystal's structure and ground state.", "r²SCAN can give a metal moments that are too large, or that the real one lacks, and can choose the wrong order."], "caution": "Some of these results are doubtful; see the notes after them.", "structure": {"cell": {"a": 2.695, "b": 3.571, "c": 18.591}, "sites": [["Ni", "4i", 0, 0, 0.283], ["Ni", "4i", 0, 0, 0.4267], ["Pt", "2a", 0, 0, 0], ["Pt", "4i", 0, 0, 0.1464]], "relaxed_in": "r²SCAN", "starting_structure": "a calculated one from the Alexandria database"}, "values": {"resistivity_300K_microohm_cm": 4.5, "resistivity_by_axis_300K_microohm_cm": {"a": 3.4, "b": 4.6, "c": 6.5}, "current_weighted_mean_free_path_300K_nm": 32, "currents_spin_polarisation_towards_the_majority_percent": 66, "largest_size_of_that_polarisation_along_any_direction_percent": 70, "carriers_by_spin": {"majority": {"plasma_energy_eV": 4.4, "states_at_fermi_level_per_eV_per_atom": 0.2, "electron_phonon_coupling_lambda": 0.1, "transport_electron_phonon_coupling": 0.093}, "minority": {"plasma_energy_eV": 4.2, "states_at_fermi_level_per_eV_per_atom": 1.19, "electron_phonon_coupling_lambda": 0.38, "transport_electron_phonon_coupling": 0.44}}}, "ground_state": {"method": "r²SCAN", "program": "dft", "energy_above_hull_meV_per_atom": 6, "magnetic_order": "ferromagnetic"}, "notes_on_the_results": {"notes": ["The values aren't for the structure given, but for the one to which it relaxes again in PBEsol, where its volume is 2.1% smaller. The moments within its atoms' spheres are 21% below the ground state's, and its net moment is 3.73 μB per formula unit, against the ground state's 4.58.", "The current is shared between the spins by Ziman's formula, as if only phonons scattered, and no collision flipped a spin. Its polarisation is then +66% in the mean over directions, and runs from +58% to +70% with the direction.", "Any mean free path isn't scaled to the converged plasma energies, and its convergence wasn't checked. With an eighth of the points on the mesh for the Fermi surface, the resistivity differs by up to 5%. For any spin that carries much of the current, the full mesh's density of states is within 3% of the converged one. The phonons' own mesh wasn't refined. The phonons were calculated directly at none of the wavevectors that would double the primitive cell, so an instability there could be missed."]}, "run_times": {"this_property": ["PBEsol single point, 2 runs (7 atoms, spin-polarised): 9 s (100 k-points) and 53 s (1,152 k-points) on 4 vCPUs (Intel Xeon).", "PBEsol relaxation (7 atoms, 392 k-points, spin-polarised, 6 steps): 6 s on 16 vCPUs (AMD EPYC).", "PBEsol DFPT electron–phonon coupling with its ground state and Boltzmann resistivity (7 atoms, 675 k-points, 25-point q-mesh, 5,400-point fine k- and q-mesh, spin-polarised): 4.3 h on 60 vCPUs (Intel Xeon).", "Together these used 258 vCPU-hours."]}}